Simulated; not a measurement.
{"formula": "MoRu7", "space_group": "P-6m2", "property": "dilute substitutional solute", "of": {"solute": "W"}, "method": {"name": "r²SCAN supercell, relaxed in a fixed cell and corrected for its strain", "program": "dft", "known_error": "In pure non-magnetic metals, plain r²SCAN missed 22 measured heats of solution by 0.13 eV on average and up to 0.5, 32 changes of volume by 0.6 Å³ and up to 3.8, with transition metals' the worst, and 18 bindings with a vacancy by 0.07 eV and up to 0.2, and all three heats at saturation were 0.3 to 0.7 eV too high; no compound was checked."}, "notes": ["One atom of W took the place of one of Mo or Ru in a supercell of 48 atoms that repeats every 9.4 Å, and the atoms were relaxed in the fixed cell. Each of four unlike sites was calculated.", "No site between the atoms was calculated. Each relaxation kept its starting symmetry, so a lower form with less would have been missed. Zero-point motion and the entropy of vibrations are left out.", "An element's sites are numbered in the order in which the structure lists them."], "structure": {"cell": {"a": 5.436, "c": 4.293}, "sites": [["Mo", "1a", 0, 0, 0], ["Ru", "1d", "1/3", "2/3", 0.5], ["Ru", "3j", 0.497, 0.503, 0], ["Ru", "3k", 0.8311, 0.1689, 0.5]], "relaxed_in": "r²SCAN", "starting_structure": "an ordered model of a disordered alloy, made by putting other elements into a structure from the Materials Project or the Crystallography Open Database and relaxing it with the learned potential PET-OMat"}, "values": {"replaces": "Mo", "heat_of_solution_from_its_element_eV": -0.31, "chemical_potential_of_the_replaced_atom_for_that_heat_from_its_element_eV": -0.29, "heat_of_solution_at_saturation_eV": 0.0, "change_of_volume_Å3_per_solute_atom": 0.3}, "ground_state": {"method": "r²SCAN", "program": "dft", "energy_above_hull_meV_per_atom": 0, "magnetic_order": "none"}, "notes_on_the_results": {"notes": ["Its heat of solution on Mo is −0.31 eV, counted from bcc W (space group Im-3m), so dissolving it gives off heat. That is for the growth of the host that favours the solute most, with a chemical potential, counted from the element at 0 K, of −0.29 eV for Mo, in equilibrium with elemental Ru. It would be −0.12 eV on Ru1, 0.27 eV on Ru3 and 0.29 eV on Ru2, in the growth that favours each. So those differences aren't site preferences. In a growth in which the host is poorest in Mo, the W prefers the site of Mo to that of Ru1 by 0.21 eV. In a growth in which the host is poorest in Ru, the W prefers the site of Mo to that of Ru1 by 0.03 eV. At saturation the heat on Mo is 0.00 eV, with chemical potentials, counted from the elements at 0 K, of −0.15 eV for W and −0.13 eV for Mo, in equilibrium with solid WRu₇ from our own calculations. That heat depends on how stable solid WRu₇ really is, for which only a predicted structure was used. With little or no cost even then, it may dissolve far beyond the dilute limit, or form a compound that isn't listed.", "Relaxing moves the nearest atoms: 12 Ru by under 0.01 Å on average. By the cell's stress and the host's bulk modulus, each atom of W would swell the crystal by 0.3 Å³, or 2% of a mean atom's volume. The W has next to no moment."]}, "run_times": {"this_property": ["Choice of a supercell: 3 s on 16 vCPUs (AMD EPYC).", "r²SCAN single point, 3 runs (8 atoms, 1,296 k-points): 19 to 24 s each on 4 vCPUs, summing to 65 s.", "r²SCAN single point, 8 runs (48 atoms): from 43 s (3×3×3 k-mesh, spin-polarised) to 5.0 min (6×6×6 k-mesh) on 16 vCPUs (AMD EPYC), summing to 17 min.", "r²SCAN relaxation in a fixed cell, 8 runs (48 atoms, 3×3×3 k-mesh): from 24 s (3 steps) to 1.7 min (4 steps) on 16 vCPUs (AMD EPYC), summing to 7.4 min.", "Together these used 6.5 vCPU-hours.", "Its runs, timed or not, include those on the perfect crystal, but not any shared ones behind its elements' energies and its competing phases."]}}